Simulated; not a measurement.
{"formula": "Ba6Mg7H26", "space_group": "Immm", "property": "Seebeck coefficient against doping and temperature", "of": {"carriers": "electrons"}, "method": {"name": "Boltzmann equation at a constant relaxation time, on r²SCAN's bands with spin–orbit coupling", "program": "The DFT code and BoltzTraP2 26.3.1", "known_error": "In our only tests with gaps over 1 eV in r²SCAN, on three oxides and TiCoSb, whose gaps reach 2.2 eV, it fell short of all 14 measured coefficients, typically by a third. Our checks add no k-points between the lines that a note describes, so a value can occasionally be off by several times what they show, above all where many bands cross near an edge, as in a supercell."}, "notes": ["Each mass is that of one parabolic band with as many electrons and the same conductivity or Seebeck coefficient.", "The values without an axis are for grains of all orientations side by side.", "While one sign of carrier conducts, the coefficient depends on how the relaxation time changes with energy, and not on its length. The second set of values has scattering in proportion to the density of states, which in doped crystals missed measurements by more, nearly always falling short, and sometimes had the wrong sign.", "The highest power factor is sought among the dopings of 10¹⁷ to 10²¹ per cm³ that give the coefficient the carriers' own sign, and leave the Fermi level within 0.5 eV of the gap.", "Doping only moves the Fermi level in the static crystal's bands, which is crude at 10²¹ per cm³. Phonon drag and polarons are left out, and whether the crystal can be so doped or so heated isn't calculated.", "The remaining notes are on the crystal's structure and ground state.", "The gap in r²SCAN is typically 20 to 30% too narrow, by our tests."], "values": {"net_doping_per_cm3": [1e+18, 1e+19, 1e+20, 1e+21], "seebeck_coefficient_microvolt_per_K": {"300 K": [-564, -367, -176, -24], "600 K": [-630, -432, -234, -55], "900 K": [-668, -470, -272, -90]}, "seebeck_coefficient_with_scattering_by_density_of_states_microvolt_per_K": {"300 K": [-522, -326, -152, 2], "600 K": [-606, -408, -213, -15], "900 K": [-640, -441, -243, -42]}, "seebeck_coefficient_by_axis_microvolt_per_K": {"a": {"300 K": [-562, -364, -174, -16], "600 K": [-625, -426, -229, -41], "900 K": [-659, -461, -263, -74]}, "b": {"300 K": [-572, -375, -187, -33], "600 K": [-644, -446, -249, -66], "900 K": [-682, -483, -285, -97]}, "c": {"300 K": [-561, -363, -168, -24], "600 K": [-623, -424, -227, -65], "900 K": [-669, -471, -275, -110]}}, "conductivity_over_relaxation_time_1e18_per_ohm_m_s": {"300 K": [0.029, 0.29, 2.8, 20], "600 K": [0.026, 0.26, 2.5, 18], "900 K": [0.021, 0.21, 2.1, 15]}, "conductivity_over_relaxation_time_by_axis_1e18_per_ohm_m_s": {"a": {"300 K": [0.044, 0.44, 4.2, 28], "600 K": [0.038, 0.38, 3.7, 24], "900 K": [0.031, 0.31, 3.0, 20]}, "b": {"300 K": [0.023, 0.23, 2.3, 21], "600 K": [0.022, 0.22, 2.2, 19], "900 K": [0.02, 0.2, 1.9, 16]}, "c": {"300 K": [0.02, 0.2, 2.0, 11], "600 K": [0.017, 0.17, 1.6, 11], "900 K": [0.014, 0.14, 1.3, 9.7]}}, "fermi_level_above_the_conduction_band_bottom_eV": {"300 K": [-0.1, -0.04, 0.03, 0.22], "600 K": [-0.27, -0.15, -0.02, 0.2], "900 K": [-0.44, -0.27, -0.08, 0.17]}, "conductivity_mass_in_electron_masses": {"300 K": [0.97, 0.97, 1.0, 1.4], "600 K": [1.1, 1.1, 1.1, 1.6], "900 K": [1.3, 1.3, 1.4, 1.9]}, "seebeck_mass_in_electron_masses": {"300 K": [1.7, 1.7, 1.7, 0.79], "600 K": [1.4, 1.4, 1.4, 0.92], "900 K": [1.3, 1.3, 1.3, 1.1]}, "highest_power_factor_over_relaxation_time_1e10_W_per_m_K2_s": {"300 K": 8.8, "600 K": 15, "900 K": 19}, "doping_at_that_power_factor_per_cm3": {"300 K": 1e+20, "600 K": 2e+20, "900 K": 3e+20}, "seebeck_coefficient_at_that_power_factor_microvolt_per_K": {"300 K": -164, "600 K": -179, "900 K": -182}, "gap_of_these_bands_eV": 3.54}, "structure": {"cell": {"a": 5.779, "b": 11.901, "c": 14.907}, "sites": [["Ba", "4i", 0, 0, 0.144], ["Ba", "8l", 0, 0.2407, 0.3525], ["Mg", "2b", 0, 0.5, 0.5], ["Mg", "4f", 0.2546, 0.5, 0], ["Mg", "4g", 0, 0.2415, 0], ["Mg", "4j", 0.5, 0, 0.2813], ["H", "4i", 0, 0, 0.4108], ["H", "4j", 0.5, 0, 0.129], ["H", "4j", 0.5, 0, 0.4132], ["H", "8l", 0, 0.2244, 0.127], ["H", "8n", 0.2497, 0.1147, 0], ["H", "8n", 0.2645, 0.3378, 0], ["H", "16o", 0.2311, 0.3878, 0.2455]], "relaxed_in": "r²SCAN", "starting_structure": "a calculated one from the Materials Project"}, "ground_state": {"method": "r²SCAN", "program": "dft", "energy_above_hull_meV_per_atom": 0, "magnetic_order": "none"}, "notes_on_the_results": {"notes": ["The bands have a gap of 3.54 eV, against a gap of 3.55 eV without spin–orbit coupling.", "Within 0.3 eV of their bottom, the conduction bands have minima at a point near k = (0, 0.56, 0) (2 valleys), at a point near k = (0.37, 0.01, 1) (2 valleys, 0.28 eV higher) and at the zone-boundary point k = (0.5, 0.5, 0.5) (2 valleys, 0.29 eV higher). Here k is in the reciprocal axes of the conventional cell. Valleys with a barrier of under 15 meV between them count as one. Where two bands cross, the interpolation can make the crossing look like a valley.", "The sums count the calculated bands' states within 1.2 eV of the band edges, with BoltzTraP2's limit on the Fermi function's argument (fd._FD_XMAX) set to 60. For the second set, our script finds the mean squared velocity at each energy in bins of 0.005 meV, on up to eight randomly shifted k-meshes.", "BoltzTraP2 interpolated the bands from 855 k-points that symmetry leaves distinct, and misses further points near the edges by about 1 meV. The crystal's lattice planes lie up to 9.3 Å apart, so each k-point near a band edge was put on a line of 16 across the zone, at right angles to those planes. As a check, the sums were repeated with lines of half as many, with other random shifts. That changes the given tables of Seebeck coefficients and conductivities by 2% or less, with a coefficient's size taken as at least 86 μV/K and at most 500."]}, "run_times": {"this_property": ["r²SCAN+SOC single point with band energies, 3 runs (39 atoms, 24 k-points): from 24 s (bands at 20 k-points) to 1.7 min (bands at 129 k-points) on 16 vCPUs (AMD EPYC), summing to 3.5 min.", "r²SCAN+SOC single point with band energies, 3 runs (39 atoms, 24 k-points): from 2.9 min (bands at 214 k-points) to 11 min (bands at 213 k-points) on 16 vCPUs (Intel Xeon), summing to 19 min.", "BoltzTraP2, band interpolation and Boltzmann transport, 2 runs (39 atoms, 18 bands): 14 s (409 irreducible k-points) and 21 s (855 irreducible k-points) on 4 vCPUs (AMD EPYC).", "BoltzTraP2, band interpolation and search for valleys (39 atoms, 18 bands, 220 irreducible k-points): 2 s on 4 vCPUs (Intel Xeon).", "Together these used 5.9 vCPU-hours."]}}